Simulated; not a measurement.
{"formula": "CuInHfSe4", "space_group": "Imma", "property": "Bader charges", "method": {"name": "r²SCAN, with Bader's analysis of the density", "program": "our DFT code", "known_error": "In our tests on over 100 crystals, our DFT code's and VASP's mean charges of an element differed by 0.01 e in the median, and by about 0.3 e at most, in perchlorates, where our DFT code's match a calculation with all the electrons."}, "notes": ["Sites are numbered by element in the order of the structure's list, and are given only where an element's atoms differ by 0.05 e or more.", "A Bader charge is not an oxidation state: in a salt it's usually smaller, and in an alloy it also counts how the atoms share the space.", "Our own script averages the atoms' charges, and gives any maximum of the density on a bond between two like atoms of a non-metal or metalloid to those atoms.", "The values leave out spin–orbit coupling.", "The remaining notes are on the crystal's structure and ground state.", "r²SCAN puts Cu's and Ag's filled d levels too high, so such a compound's gap is typically 0.6 to 1.1 eV too narrow, and can close."], "values": {"mean_charges_e": {"Cu": 0.49, "In": 1.24, "Hf": 2.11, "Se": -0.96}, "charges_of_unlike_sites_e": {"Se1": -1.03, "Se2": -0.89}, "mean_basin_volumes_Å3": {"Cu": 16.0, "In": 16.6, "Hf": 13.4, "Se": 30.1}}, "structure": {"cell": {"a": 7.647, "b": 7.762, "c": 11.225}, "sites": [["Cu", "4e", 0, 0.25, 0.6196], ["In", "4a", 0, 0, 0], ["Hf", "4c", 0.25, 0.25, 0.25], ["Se", "8h", 0, 0.0081, 0.2543], ["Se", "8i", 0.2476, 0.25, 0.0094]], "relaxed_in": "r²SCAN", "starting_structure": "a calculated one from the Alexandria database"}, "ground_state": {"method": "r²SCAN", "program": "our DFT code", "energy_above_hull_meV_per_atom": 58, "magnetic_order": "none"}, "run_times": {"this_property": ["Our DFT code, r²SCAN single point with Bader charges (14 atoms, 5×5×5 k-mesh): 39 s on 4 vCPUs (AMD EPYC)."]}}